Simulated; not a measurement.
{"formula": "InGaVF6", "space_group": "P312", "property": "relaxed structure and formation energy", "method": {"name": "r²SCAN+U (U = 1 eV on V)", "program": "dft", "known_error": "On oxides and halides with a U in our tests, it missed measured formation enthalpies by 0.03 eV per atom and volumes by 1% on average. Its competing phases and elements may have used any of our builds. Put on one zero, their energies agreed within 0.13 meV per atom in nine of ten, but about one magnetic run in fifty ended in another state."}, "notes": ["A learned potential took the relaxation's first steps, and DFT finished it. No distortion of lower symmetry was looked for, except any that an order of spins or orbitals brings, so the crystal may be unstable against one.", "The hull is built from a list of measured and predicted phases of these elements, in the same method. Most of those were relaxed by a learned potential and then loosely by DFT, which in a few left the potential's cell as it was.", "The energies of the metals with a U, and of O₂, F₂ and Cl₂, each have a shift that is fitted to measured formation enthalpies.", "In our tests on fluorides of Cr and Co, the method favoured the metal's higher valence by about 0.2 eV per metal atom, which bears on the energy above the hull.", "Our list of phases has no other structure of this formula, so none was compared.", "Its gap is called direct or indirect in the zone of the magnetic cell, which is twice as large as the crystal's primitive cell and folds its bands.", "In our tests on five chlorides and bromides, the gap in r²SCAN with a U was up to 1.5 eV too narrow. We have tested no fluoride, whose gap may be several eV too narrow.", "r²SCAN+U can choose the wrong magnetic order, or give one to a crystal that really has none."], "caution": "Some of these results are doubtful; see the notes after them.", "structure": {"cell": {"a": 5.356, "c": 5.915}, "sites": [["In", "1a", 0, 0, 0], ["Ga", "1d", "1/3", "2/3", 0.5], ["V", "1f", "2/3", "1/3", 0.5], ["F", "6l", 0.0262, 0.384, 0.3212]], "relaxed_in": "r²SCAN+U (U = 1 eV on V)", "before_relaxation": {"source": "a calculated one from the Alexandria database", "space_group": "P312", "cell": {"a": 5.487, "c": 5.861}, "sites": [["In", "1a", 0, 0, 0], ["Ga", "1d", "1/3", "2/3", 0.5], ["V", "1f", "2/3", "1/3", 0.5], ["F", "6l", 0.0263, 0.3873, 0.3166]]}}, "values": {"formation_energy_eV_per_atom": -2.677, "energy_above_hull_meV_per_atom": 40, "band_gap_eV": 2.22, "gap_is_direct": false, "least_direct_gap_eV": 2.24, "density_g_per_cm3": 3.95, "volume_Å3_per_atom": 16.33, "magnetic_order": "antiferromagnetic", "kind_of_order_is_decided_in_this_method": false, "net_moment_μB_per_formula_unit": 0.0, "dimensions_of_bonding": 3, "is_polar": false, "nearest_neighbours_Å": {"Ga–F": 1.9, "V–F": 2.09, "In–F": 2.75}, "neighbours": {"In": "6 F at 2.75 Å [InF₆ octahedron, angles 78 to 106°]", "Ga": "6 F at 1.90 Å [GaF₆ octahedron, angles 83 to 93°]", "V": "6 F at 2.09 Å [VF₆ octahedron, angles 74 to 97°]", "F": "1 Ga at 1.90 Å, 1 V at 2.09 Å (Ga–F–V 101°) and 1 In at 2.75 Å"}, "shortest_distances_of_other_pairs_Å": {"Ga–V": 3.09}, "lowest_mixture_of_other_formulas": [{"formula": "GaF3", "space_group": "R-3c", "share_of_atoms": 0.444, "formation_energy_eV_per_atom": -2.918, "structure_is_from": "the Materials Project"}, {"formula": "InVF4", "space_group": "C2/c", "share_of_atoms": 0.333, "formation_energy_eV_per_atom": -2.761, "structure_is_from": "Alexandria"}, {"formula": "VF2", "space_group": "P4_2/mnm", "share_of_atoms": 0.167, "formation_energy_eV_per_atom": -2.998, "structure_is_from": "the Materials Project"}, {"formula": "In", "share_of_atoms": 0.056}], "energy_above_that_mixture_meV_per_atom": 40}, "notes_on_the_results": {"notes": ["The lowest orders that were compared lie within 1 meV per magnetic atom of each other, so in this method the crystal would order only below about 10 K, if at all, unless other pairs of spins couple more strongly.", "Through its 6 F, In shares corners with 6 Ga and 6 V. Through its 6 F, Ga shares edges with 3 V, and corners with 6 In. Through its 6 F, V shares edges with 3 Ga, and corners with 6 In.", "The formation energy is relative to tetragonal In, α-Ga, V's fitted energy and F₂'s fitted energy.", "The magnetic order is undecided, since the lowest states are too close to rank with confidence.", "The gap depends on the order: in r²SCAN+U and on the same k-points, another state, with a net moment of 3.0 μB per formula unit, has a gap that is 0.07 eV narrower.", "Occupations of the d shells' natural orbitals, out of 1 for each spin, with U = 1 eV on V: V, majority 1.00 × 2, 0.99, 0.11 × 2 and minority 0.09 × 2, 0.03 × 3."]}, "run_times": {"relaxation_and_ground_state": ["The learned potential PET-OMat, first guess at the structure, which DFT may not use (9 atoms): 12 s on 4 vCPUs (AMD EPYC).", "r²SCAN+U single point, 7 runs (spin-polarised): from 8 s (9 atoms, 81 k-points, light settings) to 17 s (18 atoms, 48 k-points, light settings) on 4 vCPUs (AMD EPYC), summing to 82 s.", "r²SCAN+U relaxation (9 atoms, 81 k-points, spin-polarised, 7 steps): 22 s on 4 vCPUs (AMD EPYC).", "r²SCAN+U relaxation, 3 runs (spin-polarised, 2 steps): from 9 s (9 atoms, 384 k-points) to 39 s (18 atoms, 192 k-points) on 16 vCPUs, summing to 58 s.", "r²SCAN+U single point (9 atoms, 81 k-points, light settings): 11 s on 4 vCPUs (AMD EPYC).", "r²SCAN+U single point with band energies, 2 runs (18 atoms, 192 k-points, spin-polarised): 24 s (bands at 23 k-points) and 36 s (bands at 79 k-points) on 16 vCPUs (AMD EPYC).", "Together these used 40 vCPU-minutes."]}}